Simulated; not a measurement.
{"formula": "LuPt2B", "space_group": "P6_222", "property": "Seebeck coefficient against doping and temperature", "of": {"carriers": "holes"}, "method": {"name": "Boltzmann equation at a constant relaxation time, on HSE06's bands with spin–orbit coupling, as our own script fitted them to its levels and r²SCAN's", "program": "The DFT code and BoltzTraP2 26.3.1", "known_error": "In our tests on five undoped semimetals at 300 K, it had the wrong sign in two, and missed the measured coefficients by 8 to 79 μV/K, while it gave another, Fe₂VAl, a false gap of about 1 eV. In later tests with the DFT code on ScAs and WSi₂, whose bands overlap by over 1 eV, it had the right signs, and missed their small coefficients by up to 7 μV/K. Our only test on a doped crystal whose bands overlap by over 0.1 eV in r²SCAN was Cu₃SbSe₄, which is really a semiconductor, and there it missed measured coefficients by up to 370 μV/K."}, "notes": ["BoltzTraP2 interpolated the bands from 566 k-points that symmetry leaves distinct, and misses further points near the edges by about 3 meV.", "Each mass is that of one parabolic band with as many holes and the same conductivity or Seebeck coefficient. Those are of the holes alone, and count the undoped crystal's own among them.", "The values without an axis are for grains of all orientations side by side.", "While one sign of carrier conducts, the coefficient depends on how the relaxation time changes with energy, and not on its length. The second set of values has scattering in proportion to the density of states, which in doped crystals missed measurements by more, nearly always falling short, and sometimes had the wrong sign. Among undoped semimetals it had the measured sign in CoSi, NbP, NbAs, TaAs and ScAs, but on r²SCAN's bands not in Fe₂VAl.", "Doping only moves the Fermi level in the static crystal's bands, which is crude at 10²¹ per cm³. Phonon drag and polarons are left out, and whether the crystal can be so doped or so heated isn't calculated."], "caution": "Some of these results are doubtful; see the notes after them.", "values": {"net_doping_per_cm3": [1e+18, 1e+19, 1e+20, 1e+21], "seebeck_coefficient_microvolt_per_K": {"300 K": [22, 23, 25, 21], "600 K": [16, 16, 21, 36], "900 K": [0, 1, 6, 38]}, "seebeck_coefficient_with_scattering_by_density_of_states_microvolt_per_K": {"300 K": [-28, -28, -27, 10], "600 K": [-39, -39, -36, 4], "900 K": [-44, -44, -42, -6]}, "seebeck_coefficient_by_axis_microvolt_per_K": {"a": {"300 K": [45, 45, 45, 23], "600 K": [45, 46, 48, 42], "900 K": [27, 27, 32, 49]}, "c": {"300 K": [-8, -8, -5, 19], "600 K": [-21, -21, -16, 26], "900 K": [-31, -30, -25, 21]}}, "conductivity_over_relaxation_time_1e18_per_ohm_m_s": {"300 K": [40, 40, 42, 56], "600 K": [43, 43, 44, 55], "900 K": [50, 50, 50, 57]}, "conductivity_over_relaxation_time_by_axis_1e18_per_ohm_m_s": {"a": {"300 K": [34, 35, 37, 57], "600 K": [36, 36, 38, 53], "900 K": [40, 40, 41, 52]}, "c": {"300 K": [51, 51, 50, 54], "600 K": [58, 58, 57, 60], "900 K": [69, 68, 67, 67]}}, "undoped_seebeck_coefficient_microvolt_per_K": {"300 K": 22, "600 K": 16, "900 K": 0}, "undoped_seebeck_coefficient_with_scattering_by_density_of_states_microvolt_per_K": {"300 K": -28, "600 K": -39, "900 K": -44}, "undoped_seebeck_coefficient_by_axis_microvolt_per_K": {"a": {"300 K": 45, "600 K": 45, "900 K": 27}, "c": {"300 K": -8, "600 K": -21, "900 K": -31}}, "undoped_conductivity_over_relaxation_time_1e18_per_ohm_m_s": {"300 K": 40, "600 K": 43, "900 K": 50}, "undoped_conductivity_over_relaxation_time_by_axis_1e18_per_ohm_m_s": {"a": {"300 K": 34, "600 K": 36, "900 K": 40}, "c": {"300 K": 51, "600 K": 58, "900 K": 69}}, "undoped_carriers_of_each_sign_per_cm3": {"300 K": 3.1e+20, "600 K": 3.9e+20, "900 K": 5e+20}, "fermi_level_below_the_valence_band_top_eV": {"300 K": [0.12, 0.12, 0.13, 0.21], "600 K": [0.1, 0.1, 0.11, 0.21], "900 K": [0.09, 0.09, 0.1, 0.2]}, "conductivity_mass_in_electron_masses": {"300 K": [0.49, 0.49, 0.51, 0.71], "600 K": [0.61, 0.61, 0.62, 0.77], "900 K": [0.72, 0.72, 0.73, 0.83]}, "seebeck_mass_in_electron_masses": {"300 K": [1.7, 1.7, 1.7, 1.6], "600 K": [1.6, 1.6, 1.6, 1.6], "900 K": [1.6, 1.6, 1.6, 1.5]}, "highest_power_factor_over_relaxation_time_1e10_W_per_m_K2_s": {"300 K": 3.2, "600 K": 7.4, "900 K": 8.3}, "doping_at_that_power_factor_per_cm3": {"300 K": 4e+20, "600 K": 1e+21, "900 K": 1e+21}, "seebeck_coefficient_at_that_power_factor_microvolt_per_K": {"300 K": 26, "600 K": 36, "900 K": 38}, "overlap_of_these_bands_eV": 0.34}, "structure": {"cell": {"a": 5.248, "c": 7.929}, "sites": [["Lu", "3c", 0.5, 0, 0], ["Pt", "6i", 0.1521, 0.3042, 0], ["B", "3d", 0.5, 0, 0.5]], "relaxed_in": "r²SCAN", "starting_structure": "a calculated one from the Materials Project"}, "ground_state": {"method": "r²SCAN", "program": "dft", "energy_above_hull_meV_per_atom": 0, "magnetic_order": "none"}, "notes_on_the_results": {"notes": ["The bands are r²SCAN's, corrected by a fit to HSE06's own levels at 50 k-points. Near the edges the fit misses a point that is left out of it by about 13 meV, on average.", "The bands have an overlap of 0.34 eV, against an overlap of 0.32 eV in r²SCAN with spin–orbit coupling. A narrow gap or an overlap can change much with the method, and these results with it.", "Within 0.3 eV of their top, the valence bands have maxima at a point near k = (0.17, 0.17, 0.5) (6 valleys, in one spin–orbit branch), at a point near k = (0, 0, 0.04) (one valley, 0.07 eV lower), at a point near k = (0.15, 0.15, 0.5) (6 valleys, in one spin–orbit branch, 0.09 eV lower) and at a point near k = (0, 0, 0.17) (2 valleys, in one spin–orbit branch, 0.12 eV lower). Here k is in the reciprocal axes of the conventional cell. Near the valence band's top the fit misses one of HSE06's own levels by 39 meV, so a valley there may be only the fit's, and the holes' masses and coefficients may be well off. Valleys with a barrier of under 15 meV between them count as one. Where the coupling parts the spins, a valley that is named for a point may lie beside it.", "If the real crystal has a gap, even HSE06 may leave it too narrow or closed, since the structure was relaxed without one, which can move the bonds that set it.", "The undoped crystal's own electrons and holes change the coefficient by 10 μV/K or more up to 10²¹ per cm³ at 300 K, up to 10²¹ at 600 K and up to 10²¹ at 900 K, and the second set's often at heavier doping and lower temperature too. Those values hang on the overlap, and on giving electrons and holes the same relaxation time.", "The undoped values hang on the overlap, and the coefficient above all on the assumption that electrons and holes have the same relaxation time. At 300 and 600 K the two sets disagree even in its sign, so the bands alone don't settle it.", "The highest power factor is sought among the dopings of 10¹⁷ to 10²¹ per cm³ that give the coefficient the carriers' own sign, and leave the Fermi level within 0.5 eV of the overlap. At 600 and 900 K it is still rising at one of those limits. At 300, 600 and 900 K its coefficient is under 100 μV/K in size, so the carriers' own conduction of heat would leave a poor thermoelectric."]}, "run_times": {"this_property": ["r²SCAN+SOC single point with band energies, 14 runs (12 atoms, 384 k-points): from 17 s (bands at 4 k-points) to 94 s (bands at 65 k-points) on 16 vCPUs, summing to 11 min.", "Gaussian-process model of a hybrid's correction to the bands, 4 runs: 3 to 4 s each on 4 vCPUs (Intel Xeon), summing to 13 s.", "HSE06+SOC single point with band energies, 7 runs (12 atoms, 48 k-points, bands at 6 k-points, light settings): 3.0 to 6.2 min each on 32 vCPUs, summing to 30 min.", "BoltzTraP2, band interpolation and Boltzmann transport (12 atoms, 18 bands, 566 irreducible k-points): 26 s on 4 vCPUs (Intel Xeon).", "BoltzTraP2, band interpolation and search for valleys (12 atoms, 18 bands, 566 irreducible k-points): 21 s on 4 vCPUs (Intel Xeon).", "Together these used 19 vCPU-hours."]}}